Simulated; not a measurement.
{"formula": "BiIrSe", "space_group": "P2_13", "property": "point defect", "of": {"defect": "P on Se's site"}, "method": {"name": "HSE06 supercell at one k-point, with the atoms held where r²SCAN left them after a search in PBEsol, and corrected for its size", "program": "VASP 6.6.1, with our DFT code for the band gap and the permittivities, our DFT code for the step to the valence-band top, and pydefect 0.10.1 for the correction", "known_error": "Only two deep acceptors' levels were checked, which were 0.06 and 0.13 eV deeper than measured. Any check of this hybrid's levels against measurement, here or in the notes, used r²SCAN's step from the supercell's highest filled level to the valence-band top. None was repeated with the hybrid's own step, which is used here. That step is calculated in our DFT code, and is taken to be the same in VASP."}, "notes": ["Charges from +1 to −1 were calculated, in a supercell of 48 atoms whose images lie 11.0 Å apart. There, at one mean-value k-point, away from Γ, VASP relaxed six defect structures with PBEsol, and then, with r²SCAN, the best at each charge that the defect held. A relaxation stops, often at its first step in the second functional, once it is predicted to gain under 4 meV more in the first or 8 meV in the second, and that gain is counted. One that runs out of steps may have up to 50 meV left. The size correction (after Kumagai and Oba) uses a static permittivity of 27.", "Only the nearest neighbours are listed, so longer bonds may be left out.", "The remaining notes are on the crystal's structure and ground state.", "Without spin–orbit coupling, the gap in r²SCAN of a compound of Pb, Bi or Po can be far wider than the real one, as it is in PbTe and Bi₂Te₃.", "With spin–orbit coupling a gap in r²SCAN is usually too narrow, so it needn't be nearer the real one than the gap without."], "caution": "Some of these results are doubtful; see the notes after them.", "structure": {"cell": {"a": 6.345}, "sites": [["Bi", "4a", 0.3703, 0.3703, 0.3703], ["Ir", "4a", 0.0132, 0.0132, 0.0132], ["Se", "4a", 0.6208, 0.6208, 0.6208]], "relaxed_in": "r²SCAN", "starting_structure": "a calculated one from the Materials Project"}, "values": {"host_band_gap_eV": 1.18, "stable_charges": [0, -1], "further_charges_may_be_stable": true, "transition_levels": [{"charges": "0/-1", "above_valence_band_eV": null, "below_conduction_band_eV": null}]}, "ground_state": {"method": "r²SCAN", "program": "our DFT code", "energy_above_hull_meV_per_atom": 0, "magnetic_order": "none"}, "notes_on_the_results": {"notes": ["VASP then ran HSE06 on three of the defect's structures and on the perfect cell, with the atoms held. Those are the states that were stable in r²SCAN or might become so, and the hybrid hasn't tested any other charge. The valence-band top is the perfect cell's highest level, moved by HSE06's own step from its k-point to the true top, and the gap of 1.2 eV is HSE06's by our DFT code. These values leave out spin–orbit coupling, which narrows the ground state's gap by 0.16 eV. The step from the perfect cell's highest filled level to the valence-band top is 0.32 eV, by two HSE06 runs in our DFT code on r²SCAN's structures: the perfect supercell at its one k-point, and the crystal's own cell on a k-mesh. Having only one k-point shifts that level, usually downwards through the exact exchange, and counting the step from it cancels that error.", "A carrier is widely spread in the hybrid. In so small a cell its exchange with itself and the size correction then make its level too deep, so that isn't settled. In our tests such acceptors came out 0.15 to 0.35 eV deeper than measured.", "A charge of +1 isn't counted, since its last carriers are probably the band's own, which only so small a cell holds near the defect.", "As the Fermi level rises through the gap, the defect's charge seems to go from +1 to 0, then −1. (+1/0) isn't settled, and came out 0.02 eV above the valence-band top and 1.16 eV below the conduction-band bottom. (0/−1) isn't settled, and came out 0.07 eV above the valence-band top and 1.11 eV below the conduction-band bottom.", "At a charge of −1, it has 3 Ir at 2.45 Å and 1 Bi at 2.67 Å, where Se had 3 Ir at 2.57 Å and 1 Bi at 2.75 Å. At a charge of 0, with one unpaired electron and 47% of the atoms' spin on two Bi, three Ir and one P, it has 3 Ir at 2.41 to 2.43 Å and 1 Bi at 2.73 Å, where Se had 3 Ir at 2.57 Å and 1 Bi at 2.75 Å. At a charge of +1, it has 3 Ir at 2.36 to 2.40 Å and 1 Bi at 2.87 Å, where Se had 3 Ir at 2.57 Å and 1 Bi at 2.75 Å.", "At a charge of +1 and 0 a carrier has a wide orbital, which in so small a cell gains up to 0.13 eV too much by exchange with itself, so it may be bound that much less."]}, "run_times": {"this_property": ["Our DFT code, HSE06 single point with band energies (12 atoms, 54 k-points, bands at 4 k-points): 85 s on 16 vCPUs (AMD EPYC).", "Our DFT code, HSE06 single point (12 atoms, 54 k-points): 32 s on 16 vCPUs (AMD EPYC).", "Our DFT code, r²SCAN single point with band energies (12 atoms, 5×5×5 k-mesh, bands at 4 k-points): 17 s on 4 vCPUs (AMD EPYC).", "Our DFT code, r²SCAN DFPT Γ-point phonons, permittivity and Born charges with their ground state (12 atoms, 5×5×5 k-mesh, further k-points of its own for the field's response): 78 s on 16 vCPUs (AMD EPYC).", "pydefect, finite-size charge corrections, 8 runs: 2 to 3 s each on 4 vCPUs, summing to 23 s.", "Our DFT code, HSE06 single point of the perfect supercell for the step to the valence-band top (48 atoms, 1 k-point): 43 s on 16 vCPUs (Intel Xeon).", "Our DFT code, HSE06 single point with band edges for the step to the valence-band top (12 atoms, 64 k-points): 61 s on 16 vCPUs (Intel Xeon).", "Its runs, timed or not, include those on the perfect crystal, and the semilocal search for the defect's structures."]}}